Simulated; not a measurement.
{"material": "Im-3m Cr(111) on I4/mmm Ba₄As₂O(001)", "family": "metals on semiconductors and insulators", "design": {"substrate": "Ba4As2O", "film": "Cr", "fit": 1}, "method": "One abrupt interface between two stoichiometric slabs in vacuum, at 0 K, with the film strained to the substrate. Indices are on the axes of each space group's standard setting. Each crystal was relaxed beforehand in r²SCAN+rVV10 in VASP. The learned potential PET-MAD ranked its faces and endings, and with D3 chose the arrangement, and but for magnetic metals and some other magnets set the film's thinning and inner displacements and each slab's far face, which DFT holds as they are. r²SCAN+rVV10 in our DFT code (PAW, 480 eV, dipole correction) relaxed up to 6 Å on each side of the interface, and the same atoms of each slab alone, for up to three pairs of endings. The values are those of the pair with the highest work of separation less the cost of its two cuts, which is the potential's less what the bare slabs gain in DFT. Band edges are those of the unstrained bulk crystals in HSE06, plus any spin–orbit shift from r²SCAN in VASP, lined up by the atoms' potentials in each slab's middle, and followed to the interface along any field there.", "check_against_measurements": {"summary": "The barriers were compared with published measurements on 249 pairs, whatever face was measured and with a pair's two barriers related by its measured gap, and were 0.45 eV off for electrons and 0.53 for holes (root mean square), with the largest misses on wide gaps. Their differences between two substrates under one metal beat predicting none, though for electrons only narrowly without the gaps of over 5 eV, but those between two metals on one substrate didn't: they were 0.44 eV off against 0.38, though 70% of those measured at 0.2 eV or more had the right sign. The works were compared with those of 62 pairs, mostly from liquid drops on ceramics or glass and then raised by 28% (the median by which the solid metals' calculated surface energies exceed their liquids' measured surface tensions), and were 0.76 J/m² too high on average, most of all on nitrides, SiC and diamond, and their differences were worse than predicting none (1.04 against 0.54 J/m²). The dipole is unchecked. Where two metals' barriers were calculated to differ by 0.65 eV or more, the measured difference was typically a third of that, so a ranking of metals is the calculation's, and may not hold in real contacts. The 25 electron barriers that were calculated at 0.6 eV or less, with 1.5 eV or more for holes, were 0.5 eV too low on average. About a fifth of the library was added after this comparison: most of its magnets, ordered alloys and semimetals, every crystal of over 24 atoms, and those with Pr, Nd or a noble gas. Eleven electron barriers with those metals, seven of them Cr's, were then 0.77 eV off, or 0.43 without Cr on BN, which was 2.2 eV too low. Three more were stopped unfinished.", "properties": {"electron barrier": {"bar": "missed, with an error in a change of substrate of 0.63 eV, against a bar of 0.40 and 1.31 for predicting no change", "least_change_taken_as_resolved": "0.65 eV"}, "hole barrier": {"bar": "missed, with an error in a change of substrate of 0.80 eV, against a bar of 0.40 and 1.71 for predicting no change", "least_change_taken_as_resolved": "0.8 eV"}}, "failed": {"a barrier's change between two metals on one substrate": "an error of 0.44 eV, against a bar of 0.40 and 0.38 for predicting no change", "work of separation": "an error in a change of 1.04 J/m², against a bar of 0.45 and 0.54 for predicting no change"}}, "known_limit": "Against measurements of liquid metals on crystals with a gap, this method's works of separation did worse than predicting no change. They are those of ideal, clean faces, and can be many times the measured ones, above all on diamond, SiC and nitrides. Our DFT code often warns that a k-mesh, which is shifted off Γ, lacks the crystal's symmetry. For 107 bulk crystals with that warning, the HSE06 gaps were within 0.1 eV of VASP's. Its effect on the slabs is untested.", "warnings": ["r²SCAN makes chromium's moments several times too large, and its real order is a spin-density wave, so these values needn't be real chromium's.", "Chromium's calculated lattice constant is 2.3% over the measured one, so the strains aren't real chromium's.", "Nothing tests how far the two crystals would react in time, or whether this interface could be grown. Other faces, endings or oxygen contents can give very different values."], "caution": "Some of these results are doubtful; see the notes after them.", "substrate": {"formula": "Ba4As2O", "space_group": "I4/mmm", "lattice_lengths_A": [5.136, 5.136, 17.242], "face": "(001)", "cells_in_the_ending": 1, "outer_planes_before_relaxing": "Ba, As at 0.7 Å", "on_the_relaxed_bare_face": "each element's outermost atom lies at a depth of 0.0 Å for Ba, 0.7 Å for As and 2.5 Å for O", "hse06_gap_eV": 1.13, "r2scan_rvv10_gap_without_spin_orbit_coupling_eV": 0.94, "spin_orbit_coupling_included": true, "bare_ionisation_energy_eV": 3.3, "bare_electron_affinity_eV": 2.17}, "film": {"formula": "Cr", "space_group": "Im-3m", "lattice_lengths_A": [2.951, 2.951, 2.951], "face": "(111)", "cells_in_the_ending": 1, "outer_planes_before_relaxing": "Cr, Cr at 0.9 Å, Cr at 1.7 Å, Cr at 2.6 Å", "space_group_note": "The group is that without the spins. The cell was relaxed in a magnetic order of lower symmetry.", "note": "The lattice lengths are the unstrained crystal's, and the bare levels the strained film's.", "bare_work_function_eV": 3.86}, "fit": "5 cells of Cr(111) on 3 of Ba₄As₂O(001), with [1-21] along [1-10], in 79.1 Å² and 133 atoms; the film is strained by +4.4% and +0.5% in the plane and −2.7% along its normal", "values": {"electron_barrier_eV": -0.03, "hole_barrier_eV": 1.16, "work_of_separation_J_per_m2": 1.3, "shortest_distance_across_A": 2.65, "interface_dipole_eV": 1.72}, "standard_errors": {"electron_barrier_eV": 0.2, "hole_barrier_eV": 0.2, "interface_dipole_eV": 0.2}, "definitions": {"electron_barrier_eV": "The substrate's conduction edge less the Fermi level.", "hole_barrier_eV": "The Fermi level less the substrate's valence edge.", "work_of_separation_J_per_m2": "The energy to part the interface into two relaxed slabs, with the film still strained.", "shortest_distance_across_A": "The shortest distance between an atom of the substrate and one of the film.", "interface_dipole_eV": "How far joining raises the film's levels against the substrate's, from where a common vacuum level puts them.", "standard_errors": "Rough allowances for tied endings, a field in a slab, charge in r²SCAN's bands or a semimetal's gap on the k-mesh. They aren't statistical, and leave out the method's own error."}, "search": ["the learned potential PET-MAD, with D3's dispersion, relaxed 32 placings, and has a work of separation of 1.39 J/m² for this one", "Ba₄As₂O ends, before relaxing and in one cell of its face, in Ba, As at 0.7 Å", "Cr ends, before relaxing and in one cell of its face, in Cr, Cr at 0.9 Å, Cr at 1.7 Å, Cr at 2.6 Å", "the potential has no spin, and was given V in place of Cr", "in the search, magnetic Cr kept its bulk's structure throughout"], "other_endings": [], "bonding": "shortest distance across 2.65 Å (Cr–As, the film's atom first); contacts within 1.17 times their covalent radii and 0.7 Å of both atoms' shortest: Cr–As 10.1 per nm² at 2.65–2.99 Å, Cr–Ba 20.2 per nm² at 2.93–3.67 Å", "magnetism": ["bulk Cr is antiferromagnetic, with 2.7 µB on Cr, which came lowest from 3 collinear starts in VASP's r²SCAN before it was relaxed, by 293 meV for each magnetic atom; longer and non-collinear orders weren't tried, and the real crystal's may differ", "in our DFT code's spheres, which differ from VASP's, its magnetic atoms nearest the interface have 3.0 to 3.1 µB on Cr, against 3.0 to 3.3 µB on Cr at the bare face; inside the slab they have 2.5 to 2.6 µB on Cr", "Cr's cells are counted as magnetic ones, and its slab's moments needn't cancel", "with spins started as in the bulk, the joined cell has −1.5 µB, and its parts −2.5"], "moments_of_the_structures_atoms_bohr_magnetons": [-0.0, 0.0, 0.0, 0.0, 0.0, 0.0, -0.0, 0.0, 0.0, 0.0, 0.0, 0.0, 0.0, 0.0, 0.0, 0.0, 0.0, 0.01, -0.0, -0.02, 0.02, -0.0, 0.0, 0.0, 0.0, 0.0, 0.0, -0.0, 0.0, 0.0, 0.0, 0.0, 0.0, 0.0, 0.0, 0.0, 0.01, 0.01, 0.0, -0.0, -0.02, 0.02, -0.0, 0.0, 0.0, 0.0, 0.0, 0.0, 0.0, 0.0, 0.0, 0.0, 0.0, 0.0, 0.0, 0.0, 0.0, -0.0, -0.0, -0.0, 0.0, -0.0, 0.03, -3.33, 3.06, -2.68, 2.62, -2.54, 2.55, -2.59, 2.57, -2.54, 2.64, -2.69, 2.57, -3.03, 3.0, -3.33, 3.05, -2.67, 2.62, -2.55, 2.57, -2.59, 2.64, -2.7, 2.64, -2.64, 2.8, -3.01, 3.12, -3.33, 3.06, -2.67, 2.62, -2.55, 2.57, -2.61, 2.62, -2.64, 2.68, -2.68, 2.7, -3.02, 3.1, -3.33, 3.06, -2.68, 2.62, -2.53, 2.55, -2.53, 2.57, -2.55, 2.46, -2.68, 2.6, -2.78, 3.03, -3.33, 3.06, -2.67, 2.62, -2.55, 2.56, -2.53, 2.61, -2.64, 2.45, -2.68, 2.66, -2.72, 3.07], "structure": {"cell_A": [[5.136, 5.136, 0.0], [-10.272, 5.136, 0.0], [0.0, 0.0, 50.4]], "symbols": "Ba As Ba Ba O As Ba Ba As Ba Ba O As Ba Ba As Ba Ba O As Ba Ba As Ba Ba O As Ba Ba As Ba Ba O As Ba Ba As Ba Ba O As Ba Ba As Ba Ba O As Ba Ba As Ba Ba O As Ba Ba As Ba Ba O As Ba Cr Cr Cr Cr Cr Cr Cr Cr Cr Cr Cr Cr Cr Cr Cr Cr Cr Cr Cr Cr Cr Cr Cr Cr Cr Cr Cr Cr Cr Cr Cr Cr Cr Cr Cr Cr Cr Cr Cr Cr Cr Cr Cr Cr Cr Cr Cr Cr Cr Cr Cr Cr Cr Cr Cr Cr Cr Cr Cr Cr Cr Cr Cr Cr Cr Cr Cr Cr Cr Cr", "substrate_atoms": 63, "positions_from_the_learned_potential_A": [[-5.13, 5.15, 7.44], [-2.57, 7.7, 8.17], [-2.57, 5.14, 10.41], [-5.14, 7.71, 10.42], [-5.13, 5.14, 10.0], [-2.57, 7.7, 12.91], [-5.14, 5.14, 13.58], [-2.57, 7.7, 16.17], [-5.14, 5.14, 16.84], [-5.14, 7.7, 19.19], [-2.57, 5.14, 19.19], [-2.57, 7.7, 19.19], [-5.14, 5.14, 21.53], [-2.57, 7.7, 22.21], [-5.14, 5.14, 24.79], [-2.57, 7.7, 25.47], [-2.56, 5.12, 27.62], [-5.02, 7.75, 28.05], [-5.14, 5.17, 27.57], [-2.35, 7.33, 30.46], [-4.6, 5.02, 30.45], [0.0, 0.01, 7.44], [2.56, 2.57, 8.17], [-7.71, 5.14, 10.41], [-0.0, 2.57, 10.42], [0.0, 0.0, 10.0], [2.57, 2.57, 12.91], [0.0, 0.0, 13.58], [2.57, 2.57, 16.17], [0.0, 0.0, 16.84], [0.0, 2.57, 19.19], [-7.7, 5.14, 19.19], [2.57, 2.57, 19.19], [0.0, 0.0, 21.53], [2.57, 2.57, 22.21], [0.0, 0.0, 24.79], [2.57, 2.57, 25.47], [-7.67, 5.2, 27.86], [-0.08, 2.59, 27.53], [-10.24, 5.13, 27.56], [-6.84, 7.84, 31.24], [-0.18, 0.63, 30.43], [0.0, 5.15, 7.44], [-2.57, 2.57, 8.17], [2.57, 5.14, 10.41], [-5.14, 2.57, 10.42], [0.0, 5.14, 10.0], [-2.57, 2.57, 12.91], [0.0, 5.14, 13.58], [-2.57, 2.57, 16.17], [0.0, 5.14, 16.84], [-0.0, 7.7, 19.19], [2.57, 5.14, 19.19], [-2.57, 2.57, 19.19], [0.0, 5.14, 21.53], [-2.57, 2.57, 22.21], [0.0, 5.14, 24.79], [-2.57, 2.57, 25.47], [2.59, 5.13, 27.66], [-0.11, 7.71, 27.81], [0.04, 5.12, 27.48], [-2.73, 2.46, 30.38], [0.19, 5.26, 30.38], [0.98, 3.33, 42.96], [-8.61, 6.07, 42.14], [-6.9, 7.78, 41.31], [0.98, 3.33, 40.48], [-8.61, 6.07, 39.65], [-6.9, 7.78, 38.82], [0.98, 3.33, 37.99], [-8.61, 6.07, 37.16], [-6.9, 7.78, 36.33], [0.98, 3.33, 35.51], [-8.61, 6.07, 34.68], [-6.9, 7.78, 33.85], [0.98, 3.33, 33.02], [-8.61, 6.07, 32.19], [-2.1, 6.41, 42.96], [-1.42, 4.02, 42.14], [0.29, 5.73, 41.31], [-2.1, 6.41, 40.48], [-1.42, 4.02, 39.65], [0.29, 5.73, 38.82], [-2.1, 6.41, 37.99], [-1.42, 4.02, 37.16], [0.29, 5.73, 36.33], [-2.1, 6.41, 35.51], [-1.42, 4.02, 34.68], [0.29, 5.73, 33.85], [-2.1, 6.41, 33.02], [-1.42, 4.02, 32.19], [-3.13, 2.31, 42.96], [2.69, 5.05, 42.14], [-0.73, 1.62, 41.31], [-3.13, 2.31, 40.48], [2.69, 5.05, 39.65], [-0.73, 1.62, 38.82], [-3.13, 2.31, 37.99], [2.69, 5.05, 37.16], [-0.73, 1.62, 36.33], [-3.13, 2.31, 35.51], [2.69, 5.05, 34.68], [-0.73, 1.62, 33.85], [-3.13, 2.31, 33.02], [2.69, 5.05, 32.19], [-5.18, 9.5, 42.96], [-4.5, 7.1, 42.14], [-2.79, 8.81, 41.31], [-5.18, 9.5, 40.48], [-4.5, 7.1, 39.65], [-2.79, 8.81, 38.82], [-5.18, 9.5, 37.99], [-4.5, 7.1, 37.16], [-2.79, 8.81, 36.33], [-5.18, 9.5, 35.51], [-4.5, 7.1, 34.68], [-2.79, 8.81, 33.85], [-5.18, 9.5, 33.02], [-4.5, 7.1, 32.19], [-6.21, 5.39, 42.96], [-5.53, 2.99, 42.14], [-3.82, 4.7, 41.31], [-6.21, 5.39, 40.48], [-5.53, 2.99, 39.65], [-3.82, 4.7, 38.82], [-6.21, 5.39, 37.99], [-5.53, 2.99, 37.16], [-3.82, 4.7, 36.33], [-6.21, 5.39, 35.51], [-5.53, 2.99, 34.68], [-3.82, 4.7, 33.85], [-6.21, 5.39, 33.02], [-5.53, 2.99, 32.19]], "relaxed_positions_A": [[-5.13, 5.15, 7.44], [-2.57, 7.7, 8.17], [-2.57, 5.14, 10.41], [-5.14, 7.71, 10.42], [-5.13, 5.14, 10.0], [-2.57, 7.7, 12.91], [-5.14, 5.14, 13.58], [-2.57, 7.7, 16.17], [-5.14, 5.14, 16.84], [-5.14, 7.7, 19.19], [-2.57, 5.14, 19.19], [-2.57, 7.7, 19.19], [-5.14, 5.14, 21.53], [-2.57, 7.7, 22.21], [-5.14, 5.14, 24.79], [-2.57, 7.7, 25.47], [-2.55, 5.1, 27.62], [-5.0, 7.74, 27.93], [-5.14, 5.18, 27.54], [-2.54, 7.57, 30.39], [-4.56, 4.9, 30.53], [0.0, 0.01, 7.44], [2.56, 2.57, 8.17], [-7.71, 5.14, 10.41], [-0.0, 2.57, 10.42], [0.0, 0.0, 10.0], [2.57, 2.57, 12.91], [0.0, 0.0, 13.58], [2.57, 2.57, 16.17], [0.0, 0.0, 16.84], [0.0, 2.57, 19.19], [-7.7, 5.14, 19.19], [2.57, 2.57, 19.19], [0.0, 0.0, 21.53], [2.57, 2.57, 22.21], [0.0, 0.0, 24.79], [2.57, 2.57, 25.47], [-7.66, 5.27, 27.98], [-0.04, 2.58, 27.62], [-10.22, 5.13, 27.54], [-7.9, 7.82, 30.39], [-0.17, 0.48, 30.5], [0.0, 5.15, 7.44], [-2.57, 2.57, 8.17], [2.57, 5.14, 10.41], [-5.14, 2.57, 10.42], [0.0, 5.14, 10.0], [-2.57, 2.57, 12.91], [0.0, 5.14, 13.58], [-2.57, 2.57, 16.17], [0.0, 5.14, 16.84], [0.0, 7.7, 19.19], [2.57, 5.14, 19.19], [-2.57, 2.57, 19.19], [0.0, 5.14, 21.53], [-2.57, 2.57, 22.21], [0.0, 5.14, 24.79], [-2.57, 2.57, 25.47], [2.58, 5.06, 27.74], [-0.07, 7.72, 27.71], [0.02, 5.17, 27.46], [-2.6, 2.48, 30.08], [0.1, 5.3, 30.51], [1.02, 3.15, 43.18], [-8.57, 5.89, 42.36], [-6.86, 7.6, 41.53], [1.02, 3.15, 40.7], [-8.57, 5.89, 39.87], [-6.86, 7.6, 39.04], [1.02, 3.15, 38.21], [-8.57, 5.9, 37.37], [-6.86, 7.61, 36.53], [1.0, 3.13, 35.63], [-8.54, 5.91, 34.86], [-6.8, 7.59, 34.05], [1.0, 3.01, 33.02], [-8.1, 5.81, 32.28], [-2.06, 6.23, 43.18], [-1.38, 3.84, 42.36], [0.33, 5.55, 41.53], [-2.06, 6.23, 40.7], [-1.38, 3.84, 39.87], [0.33, 5.55, 39.04], [-2.06, 6.23, 38.21], [-1.39, 3.83, 37.33], [0.31, 5.53, 36.47], [-2.09, 6.21, 35.63], [-1.42, 3.79, 34.75], [0.26, 5.48, 33.87], [-2.2, 6.2, 33.02], [-1.57, 3.62, 32.24], [-3.09, 2.13, 43.18], [2.73, 4.86, 42.36], [-0.69, 1.44, 41.53], [-3.09, 2.13, 40.7], [2.73, 4.86, 39.87], [-0.69, 1.44, 39.04], [-3.09, 2.13, 38.21], [2.71, 4.86, 37.34], [-0.71, 1.44, 36.49], [-3.12, 2.09, 35.6], [2.69, 4.84, 34.8], [-0.71, 1.38, 33.93], [-3.21, 2.01, 32.96], [2.82, 4.53, 32.31], [-5.15, 9.32, 43.18], [-4.46, 6.92, 42.36], [-2.75, 8.63, 41.53], [-5.15, 9.32, 40.7], [-4.46, 6.92, 39.87], [-2.75, 8.63, 39.04], [-5.15, 9.32, 38.21], [-4.45, 6.92, 37.37], [-2.74, 8.63, 36.52], [-5.15, 9.32, 35.74], [-4.44, 6.94, 34.87], [-2.77, 8.68, 34.04], [-5.11, 9.37, 33.33], [-4.59, 7.31, 32.3], [-6.17, 5.21, 43.18], [-5.49, 2.81, 42.36], [-3.78, 4.52, 41.53], [-6.17, 5.21, 40.7], [-5.49, 2.81, 39.87], [-3.78, 4.52, 39.04], [-6.17, 5.21, 38.21], [-5.49, 2.79, 37.34], [-3.78, 4.5, 36.49], [-6.16, 5.2, 35.74], [-5.52, 2.77, 34.8], [-3.84, 4.5, 33.93], [-6.1, 5.23, 33.33], [-5.86, 2.89, 32.3]], "largest_force_eV_per_A": 0.052}, "notes_on_the_results": {"warnings": ["The Fermi level has reached r²SCAN's own conduction band, whose carriers hold it back, so the barriers are less sure. The edges are read just behind the relaxed atoms.", "A negative barrier's size isn't reliable, since the edges were corrected after the charge had settled, and the k-mesh misses the band's extremum. It means that there is little or no barrier, and that the other is about the gap."]}, "run_times": ["structure search with the learned potential PET-MAD and D3 (133 atoms): 157 s on 16 vCPUs (AMD EPYC).", "r²SCAN+rVV10 potentials and edges of a bulk crystal in our DFT code (7 atoms): 6 s on 16 vCPUs (AMD EPYC).", "HSE06 band edges of a bulk crystal in our DFT code (7 atoms): 10 s on 16 vCPUs (AMD EPYC).", "r²SCAN+rVV10 relaxation of a slab in our DFT code, 4 runs (63 to 133 atoms): 139 to 3,601 s each on 16 vCPUs (Intel Xeon).", "r²SCAN+rVV10 single point of a slab in our DFT code (133 atoms): 380 s on 60 vCPUs (AMD EPYC).", "r²SCAN+rVV10 single point of a slab in our DFT code, 2 runs (63 to 70 atoms): 126 to 147 s each on 16 vCPUs (Intel Xeon)."]}